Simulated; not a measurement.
{"formula": "CrGeON", "space_group": "Pmc2_1", "property": "phonon spectrum", "method": {"name": "harmonic phonons by finite displacements in r²SCAN", "program": "Our DFT code for the forces and phonopy 4.13 for the interpolation, with our own scripts for the force constants and sums", "known_error": "In our tests of r²SCAN, 11 of 136 crystals with a measured structure had an imaginary mode, and in 7 crystals whose lowest mode was at 20i to 73i cm⁻¹, VASP's lay within 9 cm⁻¹ of it."}, "notes": ["The force constants are from frozen waves at 10 distinct wavevectors, on a superlattice that is at least 10 Å across.", "The zone's boundary is listed only where a wave doubles the cell.", "The dispersion's lines are in the reciprocal axes of the conventional cell, and run from Γ up to the wave that doubles the primitive cell. A point with * is interpolated, which is least sure for the lowest branches, and can make a real mode imaginary. Without the LO–TO splitting, its longitudinal modes may be too low at ζ = 0, and any interpolated point is less sure.", "A negative frequency is an imaginary one.", "Wavevectors q are in the reciprocal axes of the conventional cell.", "The remaining notes are on the crystal's structure and ground state.", "r²SCAN can choose the wrong magnetic order, or give one to a crystal that really has none."], "caution": "Some of these results are doubtful; see the notes after them.", "structure": {"cell": {"a": 3.061, "b": 6.001, "c": 5.209}, "sites": [["Cr", "2a", 0, 0.1004, 0], ["Ge", "2b", 0.5, 0.3748, 0.4397], ["O", "2a", 0, 0.24, 0.5687], ["N", "2b", 0.5, 0.3511, 0.092]], "relaxed_in": "r²SCAN", "starting_structure": "a calculated one from the Open Quantum Materials Database"}, "values": {"has_imaginary_modes": true, "most_imaginary_frequency_cm-1": -199, "most_imaginary_at": "q = (1/2, 0, 0)", "highest_frequency_cm-1": 786, "optical_frequencies_at_gamma_cm-1": [-141, 104, 109, 111, 113, 158, 194, 232, 295, 309, 326, 347, 394, 513, 521, 523, 530, 573, 632, 764, 779], "frequencies_at_zone_boundary_cm-1": {"q = (1/2, 0, 0)": [-199, -171, 121, 124, 134, 152, 189, 190, 218, 249, 266, 296, 350, 364, 456, 488, 496, 529, 530, 542, 556, 630, 750, 766], "q = (1/2, 0, 1/2)": [-182, -182, 129, 129, 135, 135, 201, 201, 240, 240, 253, 253, 361, 361, 473, 473, 506, 506, 536, 536, 600, 600, 763, 763], "q = (1/2, 1/2, 0)": [-157, -101, 82, 117, 121, 133, 140, 167, 203, 256, 263, 295, 362, 374, 448, 477, 498, 516, 531, 536, 557, 629, 746, 767], "q = (1/2, 1/2, 1/2)": [-122, -122, 104, 104, 125, 125, 183, 183, 215, 215, 254, 254, 376, 376, 463, 463, 508, 508, 531, 531, 600, 600, 760, 760], "q = (0, 1/2, 0)": [-118, 34, 67, 99, 104, 124, 126, 147, 167, 203, 208, 246, 316, 345, 354, 403, 512, 524, 545, 552, 574, 643, 771, 777], "q = (0, 1/2, 1/2)": [30, 30, 99, 99, 110, 110, 137, 137, 170, 170, 245, 245, 333, 333, 370, 370, 520, 520, 540, 540, 616, 616, 783, 783], "q = (0, 0, 1/2)": [40, 40, 78, 78, 80, 80, 127, 127, 160, 160, 264, 264, 320, 320, 368, 368, 524, 524, 526, 526, 613, 613, 786, 786]}, "dispersion_cm-1": {"(ζ, 0, 0)": {"ζ = 0": [-141, 0, 0, 0, 104, 109, 111, 113, 158, 194, 232, 295, 309, 326, 347, 394, 513, 521, 523, 530, 573, 632, 764, 779], "ζ = 1/8*": [-125, 35, 35, 84, 105, 114, 117, 136, 163, 198, 226, 295, 328, 341, 373, 399, 510, 522, 523, 530, 571, 632, 762, 776], "ζ = 1/4*": [-124, -87, 70, 117, 125, 126, 149, 170, 189, 222, 224, 296, 341, 346, 423, 438, 503, 523, 529, 533, 567, 631, 758, 772], "ζ = 3/8*": [-169, -155, 100, 131, 133, 143, 177, 184, 218, 236, 255, 298, 345, 356, 448, 475, 498, 528, 532, 538, 561, 630, 752, 768], "ζ = 1/2": [-199, -171, 121, 124, 134, 152, 189, 190, 218, 249, 266, 296, 350, 364, 456, 488, 496, 529, 530, 542, 556, 630, 750, 766]}, "(0, ζ, 0)": {"ζ = 0": [-141, 0, 0, 0, 104, 109, 111, 113, 158, 194, 232, 295, 309, 326, 347, 394, 513, 521, 523, 530, 573, 632, 764, 779], "ζ = 1/8*": [-137, 12, 26, 45, 101, 104, 113, 127, 159, 192, 229, 288, 310, 329, 349, 396, 517, 519, 524, 533, 574, 634, 765, 779], "ζ = 1/4*": [-129, 25, 48, 82, 99, 104, 117, 142, 164, 187, 223, 273, 312, 336, 351, 400, 516, 524, 529, 540, 575, 638, 767, 779], "ζ = 3/8*": [-121, 32, 62, 97, 104, 114, 121, 147, 169, 191, 216, 255, 314, 342, 353, 403, 513, 524, 540, 548, 575, 641, 769, 778], "ζ = 1/2": [-118, 34, 67, 99, 104, 124, 126, 147, 167, 203, 208, 246, 316, 345, 354, 403, 512, 524, 545, 552, 574, 643, 771, 777]}, "(0, 0, ζ)": {"ζ = 0": [-141, 0, 0, 0, 104, 109, 111, 113, 158, 194, 232, 295, 309, 326, 347, 394, 513, 521, 523, 530, 573, 632, 764, 779], "ζ = 1/8*": [-133, 21, 22, 42, 102, 109, 110, 115, 157, 192, 233, 293, 310, 325, 350, 391, 514, 521, 523, 531, 576, 631, 767, 780], "ζ = 1/4*": [-109, 41, 44, 73, 93, 106, 114, 118, 152, 186, 239, 288, 313, 325, 356, 382, 517, 522, 524, 532, 585, 629, 775, 782], "ζ = 3/8*": [-68, 61, 64, 77, 83, 96, 122, 128, 148, 175, 251, 278, 317, 323, 362, 375, 521, 523, 524, 530, 599, 623, 783, 785], "ζ = 1/2": [40, 40, 78, 78, 80, 80, 127, 127, 160, 160, 264, 264, 320, 320, 368, 368, 524, 524, 526, 526, 613, 613, 786, 786]}}, "density_of_states": {"bin_width_cm-1": 40, "percent_of_modes": [1, 3, 10, 10, 7, 6, 6, 2, 7, 4, 2, 3, 6, 11, 3, 5, 0, 0, 1, 7], "percent_imaginary": 6.7}, "mean_frequency_cm-1": null, "zero_point_energy_meV_per_atom": null, "vibrational_entropy_J_per_K_mol_atoms": null, "isochoric_heat_capacity_J_per_K_mol_atoms": null}, "ground_state": {"method": "r²SCAN", "program": "our DFT code", "energy_above_hull_meV_per_atom": 659, "magnetic_order": "antiferromagnetic"}, "notes_on_the_results": {"notes": ["With so small a gap the electrons are smeared by 0.15 eV, as a metal's are, which can put some of them across it.", "The band gap in r²SCAN is too small for Born charges, so the LO–TO splitting is left out near Γ, and the top of each band of modes may be too low. So may the highest frequency, and any gap between the bands may be too wide or not be real.", "There are imaginary modes at 8 of the 10 wavevectors that were calculated. The lowest calculated mode is 199i cm⁻¹ at q = (1/2, 0, 0). It has 55% of its kinetic energy on Cr and 31% on Ge. Cr moves furthest. So the crystal would distort at 0 K, unless zero-point motion prevents it. Heat can make such a structure stable, which harmonic phonons can't show.", "The sums over the modes don't count as values, since they need every mode to be real. With every imaginary mode, which is 6.7% of all, taken as a real one of the same size, the sums over the zone give a mean frequency of 344 cm⁻¹, a zero-point energy of 64.0 meV per atom, and at 298 K an entropy of 21.7 and a heat capacity of 19.3 J/(K·mol of atoms). The lowest gap in the spectrum runs from 298 to 309 cm⁻¹.", "The forces are those of its calculated antiferromagnetic order at 0 K.", "The remaining notes are on the crystal's structure and ground state.", "The crystal's relaxation moved far from the starting structure.", "Without a U, the gap in r²SCAN of a compound with moments on an open d shell can be several times too narrow."]}, "run_times": {"this_property": ["Our DFT code, r²SCAN single point, 89 runs (spin-polarised): from 27 s (16 atoms, 512 k-points) to 3.9 min (32 atoms, 256 k-points) on 16 vCPUs (AMD EPYC), summing to 2.6 h.", "phonopy, phonon spectrum and thermal properties from given force constants (8 atoms): 2 s on 4 vCPUs (Intel Xeon).", "phonopy, phonon density of states from given force constants (8 atoms): 1 s on 4 vCPUs (Intel Xeon).", "phonopy, phonon dispersion from given force constants (8 atoms): 1 s on 4 vCPUs (Intel Xeon).", "Together these used 42 vCPU-hours."]}}